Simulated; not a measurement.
{"formula": "Sr2Ag3AuSn4", "space_group": "P-4m2", "property": "electron–phonon coupling and superconductivity", "method": {"name": "An attempt at harmonic phonons and their coupling to the electrons by linear response in PBEsol, with spin–orbit coupling", "program": "dft", "known_error": "In our tests on 11 heavy superconductors it gave 0.4 to 3.4 times the measured transition temperatures, and typically 0.8 times."}, "notes": ["The second relaxation has no spin–orbit coupling.", "It's in PBEsol since we don't run r²SCAN's linear response with spin–orbit coupling."], "structure": {"cell": {"a": 4.684, "c": 11.587}, "sites": [["Sr", "2g", 0, 0.5, 0.2391], ["Ag", "1a", 0, 0, 0], ["Ag", "2g", 0, 0.5, 0.6389], ["Au", "1b", 0.5, 0.5, 0], ["Sn", "1c", 0.5, 0.5, 0.5], ["Sn", "1d", 0, 0, 0.5], ["Sn", "2g", 0, 0.5, 0.872]], "relaxed_in": "r²SCAN", "starting_structure": "a calculated one from the Alexandria database"}, "values": {"electron_phonon_coupling_lambda": null, "superconducting_temperature_K": null}, "ground_state": {"method": "r²SCAN", "program": "dft", "energy_above_hull_meV_per_atom": 24, "magnetic_order": "none"}, "notes_on_the_results": {"notes": ["No value is given. In PBEsol it has an imaginary harmonic phonon, of 1.4i meV at Γ, which is small enough to be an error of the meshes or the functional. Over the two modes of that frequency, Sn has 42% of the atoms' mean square displacement, Ag 31% and Au 21%. That displacement is 100% in the plane of a and b. Of the mean square motion between Sn and its nearest neighbours (Ag and Au), nearly all is across the bonds. The interpolated phonons have a larger imaginary one, of 2.0i meV, which may be a real instability or the interpolation's fault. There were 3 runs, in which the phonons' mesh, the k-points and the Fermi surface's mesh stood for supercells of the following widths. At 11, 34 and 92 Å, a calculated phonon was imaginary, at 1.1i meV. At 13, 39 and 105 Å, a calculated phonon was imaginary, at 1.2i meV. At 17, 35 and 105 Å, a calculated phonon was imaginary, at 1.4i meV. No larger mesh was tried, by our limits on a calculation's memory and time. For the linear response, the crystal was first relaxed again in PBEsol, where its volume is 2.9% smaller."]}, "run_times": {"this_property": ["PBEsol single point, 2 runs (10 atoms): 9 s (32 k-points) and 37 s (384 k-points) on 4 vCPUs (Intel Xeon).", "PBEsol relaxation (10 atoms, 144 k-points, 6 steps): 37 s on 4 vCPUs (Intel Xeon).", "PBEsol+SOC DFPT electron–phonon coupling with its ground state, Boltzmann resistivity and Eliashberg equations, completed despite an imaginary phonon, 3 runs (10 atoms): from 53 min (243 k-points, 9-point q-mesh, 4,608-point fine k- and q-mesh) to 2.4 h (216 k-points, 8-point q-mesh, 4,096-point fine k- and q-mesh) on 60 vCPUs (Intel Xeon), summing to 4.4 h.", "Together these used 264 vCPU-hours."]}}